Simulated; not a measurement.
{"formula": "Ba2AgSn", "space_group": "P2_1/m", "property": "electric field gradients and quadrupole couplings", "method": {"name": "r²SCAN", "program": "dft", "known_error": "In our tests on 74 crystals, 83 quadrupole couplings of various elements lay typically 10% from the measured ones, and within 25% four times in five, though small ones can be far off."}, "notes": ["The gradients are for atoms at rest. Vzz is the tensor's principal value of largest size. A coupling is the size of eQVzz/h, for the isotope's tabulated quadrupole moment Q (Stone, IAEA, INDC(NDS)-0833, 2021). A site's number counts its element's sites in the structure's order.", "Spin–orbit coupling is left out, which can move the gradients at and beside Sn. In our tests it moved some heavy elements' by next to nothing, and Bi's in Bi₂Se₃ by over half."], "caution": "Some of these results are doubtful; see the notes after them.", "values": {"sites": {"Ba1": {"Vzz_1e21_V_per_m2": -3.13, "asymmetry": 0.8, "Vzz_axis": "towards a neighbouring Sn", "isotope": "137Ba", "quadrupole_coupling_size_MHz": 17.9, "highest_NQR_line_MHz": 9.83}, "Ba2": {"Vzz_1e21_V_per_m2": 6.89, "asymmetry": 0.16, "Vzz_axis": "along a", "isotope": "137Ba", "quadrupole_coupling_size_MHz": 39.3, "highest_NQR_line_MHz": 19.7}, "Ag": {"Vzz_1e21_V_per_m2": 14.6, "asymmetry": 0.84}, "Sn": {"Vzz_1e21_V_per_m2": -7.82, "asymmetry": 0.31}}}, "structure": {"cell": {"a": 6.791, "b": 5.04, "c": 9.679, "beta": 110.58}, "sites": [["Ba", "2e", 0.2063, 0.25, 0.4264], ["Ba", "2e", 0.7118, 0.25, 0.9345], ["Ag", "2e", 0.1787, 0.25, 0.7763], ["Sn", "2e", 0.6404, 0.25, 0.2835]], "relaxed_in": "r²SCAN", "starting_structure": "a calculated one from the Alexandria database"}, "ground_state": {"method": "r²SCAN", "program": "dft", "energy_above_hull_meV_per_atom": 79, "magnetic_order": "none"}, "notes_on_the_results": {"notes": ["At Ag and Sn, a coarser mesh of k-points may change the gradient by up to a quarter, or by 0.04 × 10²¹ V/m² where it is small.", "Where the asymmetry is near 1, Vzz's sign and axis say little."]}, "run_times": {"this_property": ["r²SCAN single point with electric field gradients, 2 runs (8 atoms): 26 s (630 k-points) and 45 s (1,296 k-points) on 16 vCPUs (Intel Xeon)."]}}